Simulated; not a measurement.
{"formula": "MnSc2Se4", "space_group": "Fd-3m", "property": "surface energy and band edges", "of": {"face": "(1 1 1)", "termination": "half a plane of Sc, with Mn at 0.80 Å beneath it as cut"}, "method": {"name": "r²SCAN on a slab, with HSE06 for the band edges that are marked so", "program": "dft", "known_error": "Magnets with a gap are untested, and on ten faces of other crystals ionisation energies were on average 0.8 eV too low in r²SCAN and 0.4 eV off in HSE06, and up to 1.7 and 1.1 too low."}, "notes": ["Those differ slightly, which adds to the error of any difference between the runs, and can by itself fail a check.", "The slab was started in the crystal's magnetic order, and no other was tried at the face.", "The band edges are the crystal's own, and leave out the face's states in the gap.", "The moments are sizes, for each element's outermost atoms, however deep those lie. Each is within a sphere whose radius is about 0.4 of its atom's shortest bond, so a change in that bond at the face changes the value by that alone.", "The cut leaves half of one plane on each side, and a face that ends in a whole plane can have very different values.", "The cut breaks 5.6 Sc–Se (2.71 Å) and 3.7 Mn–Se (2.53 Å) bonds per nm², for the two new faces together.", "The slab's atoms weren't shaken in DFT, so any distortion that orders the orbitals at the face may have been missed. In our tests with a U on six faces whose ions have a choice of orbitals, shaking lowered two surface energies, by 12 and 23%.", "The slab is bare and stoichiometric. A learned potential (PET-OMat) chose its cut and starting positions, from which r²SCAN relaxed it, with its middle held. A reconstruction may have been missed.", "The remaining notes are on the crystal's structure and ground state.", "r²SCAN can choose the wrong magnetic order, or give one to a crystal that really has none."], "caution": "Some of these results are doubtful; see the notes after them.", "values": {"surface_energy_J_per_m2": 0.71, "ionisation_energy_eV": 5.19, "electron_affinity_eV": 3.89, "ionisation_energy_hse06_eV": 5.55, "electron_affinity_hse06_eV": 3.66, "gap_at_face_eV": 0.86, "filled_surface_states_above_valence_top_eV": 0.43, "tensile_surface_stress_averaged_over_directions_N_per_m": 0.3, "outer_atoms_move_out_from_slab_middle_A": {"Sc": -0.55}, "moment_within_spheres_of_topmost_atoms_μB": {"Mn": 4.22}, "their_moment_within_spheres_in_the_crystal_μB": {"Mn": 4.3}}, "structure": {"origin_choice": 2, "cell": {"a": 11.119}, "sites": [["Mn", "8a", 0.125, 0.125, 0.125], ["Sc", "16d", 0.5, 0.5, 0.5], ["Se", "32e", 0.2564, 0.2564, 0.2564]], "relaxed_in": "r²SCAN", "starting_structure": "a calculated one from the Materials Project", "slab": {"atoms": 84, "thickness_A": 19.3, "surface_cell": {"a": 7.86, "b": 13.62, "gamma": 90.0}}}, "ground_state": {"method": "r²SCAN", "program": "dft", "energy_above_hull_meV_per_atom": 0, "magnetic_order": "antiferromagnetic"}, "notes_on_the_results": {"notes": ["Relaxing moves Mn atoms by up to 1.8 Å, so the values are of a face that has rearranged, and may no longer end as it was cut.", "The surface stress isn't converged with thickness: a thinner slab gives 0.5 N/m.", "The remaining notes are on the crystal's structure and ground state.", "Without a U, the gap in r²SCAN of a compound with moments on an open d shell can be several times too narrow."]}, "run_times": {"this_property": ["The learned potential PET-OMat, first guess at the structure, which DFT may not use (28 atoms): 7 s on 4 vCPUs (AMD EPYC).", "The learned potential PET-OMat, screening and relaxations of candidate slabs, 4 runs: from 59 s (at most 96 atoms, 1 face) to 3.6 min (at most 138 atoms, 2 faces) on 16 vCPUs, summing to 8.8 min.", "r²SCAN single point, 21 runs (spin-polarised): from 26 s (28 atoms, 24 k-points) to 11 min (84 atoms, 35 k-points, cell with vacuum) on 16 vCPUs, summing to 60 min.", "r²SCAN single point, 2 runs (spin-polarised, cell with vacuum): 7.2 min (112 atoms, 28 k-points) and 8.3 min (84 atoms, 35 k-points) on 32 vCPUs (AMD EPYC).", "r²SCAN relaxation in a fixed cell, 8 runs (6 k-points, spin-polarised, cell with vacuum): from 2.4 min (56 atoms, 6 steps) to 13 min (112 atoms, 11 steps) on 16 vCPUs (AMD EPYC), summing to 43 min.", "r²SCAN single point with band energies, 5 runs (spin-polarised): from 14 s (28 atoms, 18 k-points, bands at 1 k-point) to 16 min (112 atoms, 6 k-points, bands at 17 k-points, cell with vacuum) on 16 vCPUs (AMD EPYC), summing to 44 min.", "HSE06 single point (28 atoms, 18 k-points, spin-polarised): 53 s on 32 vCPUs (AMD EPYC).", "HSE06 single point, 2 runs (56 atoms, spin-polarised, cell with vacuum): 45 min (2 k-points) and 96 min (6 k-points) on 32 vCPUs (AMD EPYC).", "r²SCAN single point (84 atoms, 6 k-points, spin-polarised, cell with vacuum): 28 min on 16 vCPUs (AMD EPYC).", "HSE06 single point, unfinished, 2 runs (56 atoms, 6 k-points, spin-polarised, cell with vacuum): 6.3 h each on 32 vCPUs (AMD EPYC).", "Together these used 533 vCPU-hours.", "These runs were for 6 cuts of its faces together."]}}